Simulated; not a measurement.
{"formula": "Pr2Si2O7", "space_group": "P2_1/c", "property": "band gap", "method": {"name": "HSE06, without phonons or spin–orbit coupling", "program": "our DFT code"}, "notes": ["Real 4f levels can lie within the gap, and absorb light below it.", "The remaining notes are on the crystal's structure and ground state.", "Pr is calculated as trivalent, with its 4f electrons held in the core, so their moment and levels are left out. Its PAW file is pslibrary's, regenerated with an added f projector that was set by agreement with VASP.", "Pr's filled 4f level can really lie above the anions' bands, and narrow the gap greatly. Pr₂O₃'s measured optical gap is 3.9 eV (quoted by Boust et al., arXiv:2110.00400), while in our test HSE06 gave 5.3 with Pr's 4f shell frozen."], "caution": "The crystal's structure or ground state is in some doubt; see the notes after the results.", "values": {"band_gap_eV": 6.85, "gap_type": "direct", "valence_top_at": "Γ", "conduction_bottom_at": "Γ", "least_direct_gap_eV": 6.85}, "structure": {"cell": {"a": 5.425, "b": 8.727, "c": 14.139, "beta": 112.29}, "sites": [["Pr", "4e", 0.0188, 0.1894, 0.2681], ["Pr", "4e", 0.3478, 0.1066, 0.5893], ["Si", "4e", 0.2982, 0.7452, 0.0268], ["Si", "4e", 0.407, 0.5055, 0.6793], ["O", "4e", 0.0752, 0.6538, 0.0565], ["O", "4e", 0.2415, 0.7369, 0.9067], ["O", "4e", 0.2433, 0.5862, 0.7409], ["O", "4e", 0.2761, 0.0277, 0.7519], ["O", "4e", 0.3195, 0.1717, 0.1729], ["O", "4e", 0.3344, 0.5789, 0.5663], ["O", "4e", 0.4258, 0.1442, 0.4201]], "relaxed_in": "r²SCAN", "starting_structure": "a measured one from the Crystallography Open Database"}, "ground_state": {"method": "r²SCAN", "program": "our DFT code", "energy_above_hull_meV_per_atom": 0, "band_gap_eV": 5.76, "magnetic_order_without_4f_moments": "none"}, "notes_on_the_results": {"notes": ["The remaining notes are on the crystal's structure and ground state.", "Only estimates put some other structures of this formula higher, so one may still be lower. They rest partly on a stored DFT result in VASP's r²SCAN, shifted by a fit to the scale of our DFT code's r²SCAN, and partly on a structure that a learned potential relaxed, and DFT didn't."], "on_the_method": {"known_error": "In our tests on 19 crystals other than halides to which it gave over 6 eV, HSE06 missed the measured gap, mostly an edge of absorption, by 0.65 eV on average, and was usually too narrow."}}, "run_times": {"this_property": ["Our DFT code, HSE06 single point with band energies (44 atoms, 18 k-points, bands at 7 k-points): 8.0 min on 32 vCPUs (AMD EPYC)."]}}